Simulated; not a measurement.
{"formula": "HgZn2TeO6", "space_group": "C2/c", "property": "electric field gradients and quadrupole couplings", "method": {"name": "r²SCAN", "program": "dft", "known_error": "These runs use's own PAW data, which differ from the ground state's."}, "notes": ["The gradients are for atoms at rest. Vzz is the tensor's principal value of largest size. A coupling is the size of eQVzz/h, for the isotope's tabulated quadrupole moment Q (Stone, IAEA, INDC(NDS)-0833, 2021). A site's number counts its element's sites in the structure's order.", "Spin–orbit coupling is left out, which can move the gradients at and beside Hg and Te. In our tests it moved some heavy elements' by next to nothing, and Bi's in Bi₂Se₃ by over half.", "We haven't compared a gradient at Hg with measurement, so the known error doesn't cover it.", "The remaining notes are on the crystal's structure and ground state.", "The gap of an oxide of Zn, Cd, In or tetravalent Sn in r²SCAN is often half the real one."], "caution": "Some of these results are doubtful; see the notes after them.", "values": {"sites": {"Hg": {"Vzz_1e21_V_per_m2": -31.1, "asymmetry": 0.93, "Vzz_axis": "along b", "isotope": "201Hg", "quadrupole_coupling_size_MHz": 291, "highest_NQR_line_MHz": 165}, "Zn": {"Vzz_1e21_V_per_m2": 7.91, "asymmetry": 0.62, "isotope": "67Zn", "quadrupole_coupling_size_MHz": 23.3, "highest_NQR_line_MHz": 6.58}, "Te": {"Vzz_1e21_V_per_m2": -4.41, "asymmetry": 0.51}, "O1": {"Vzz_1e21_V_per_m2": 9.78, "asymmetry": 0.97, "isotope": "17O", "quadrupole_coupling_size_MHz": 6.05, "highest_NQR_line_MHz": 1.61}, "O2": {"Vzz_1e21_V_per_m2": 10.0, "asymmetry": 0.87, "isotope": "17O", "quadrupole_coupling_size_MHz": 6.22, "highest_NQR_line_MHz": 1.68}, "O3": {"Vzz_1e21_V_per_m2": 9.7, "asymmetry": 0.92, "isotope": "17O", "quadrupole_coupling_size_MHz": 6.0, "highest_NQR_line_MHz": 1.61}}}, "structure": {"cell": {"a": 9.699, "b": 9.116, "c": 6.519, "beta": 100.68}, "sites": [["Hg", "4e", 0, 0.0939, 0.25], ["Zn", "8f", 0.1754, 0.428, 0.1083], ["Te", "4e", 0, 0.7317, 0.25], ["O", "8f", 0.0207, 0.2843, 0.0483], ["O", "8f", 0.1344, 0.1112, 0.7539], ["O", "8f", 0.1489, 0.4145, 0.7941]], "relaxed_in": "r²SCAN", "starting_structure": "a calculated one from the Alexandria database"}, "ground_state": {"method": "r²SCAN", "program": "dft", "energy_above_hull_meV_per_atom": 76, "magnetic_order": "none"}, "notes_on_the_results": {"notes": ["Where the asymmetry is near 1, Vzz's sign and axis say little."]}, "run_times": {"this_property": ["r²SCAN single point with electric field gradients (20 atoms, 147 k-points): 14 s on 4 vCPUs (AMD EPYC)."]}}